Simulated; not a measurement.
{"formula": "AgCrO2", "space_group": "R-3m", "property": "altermagnetism and spin splitting", "method": {"name": "r²SCAN+U (U = 1 eV on Cr)", "program": "dft", "known_error": "Its classing of a given order agreed with a second analysis for all 137 antiferromagnets in our tests, so it is as sure as the calculated order and structure."}, "notes": ["The remaining notes are on the crystal's structure and ground state.", "In our tests on oxides, the gap in r²SCAN with a U missed measured ones by 0.5 eV on average, and was about as often too wide as too narrow.", "r²SCAN+U can choose the wrong magnetic order, or give one to a crystal that really has none."], "structure": {"cell": {"a": 2.996, "c": 18.547}, "sites": [["Ag", "3a", 0, 0, 0], ["Cr", "3b", 0, 0, 0.5], ["O", "6c", 0, 0, 0.1131]], "relaxed_in": "r²SCAN+U (U = 1 eV on Cr)", "starting_structure": "a calculated one from the Materials Project"}, "values": {"is_altermagnet": false, "largest_spin_moment_within_a_sphere_μB": 2.47}, "ground_state": {"method": "r²SCAN+U", "program": "dft", "energy_above_hull_meV_per_atom": 0, "magnetic_order": "antiferromagnetic"}, "notes_on_the_results": {"notes": ["In the calculated order, spins are parallel out to 5.99 Å, and opposed in all of the Cr–Cr pairs at 6.42 Å and in all at 7.08 Å. The real crystal's pattern can be another.", "It isn't an altermagnet, since a translation takes one spin's atoms to the other's, which makes the two spins' bands the same at every k-point. None of the orders that were searched is one.", "The remaining notes are on the crystal's structure and ground state.", "The crystal's relaxation began in space group R3m with 4 atoms in the primitive cell, and ended within 0.03 Å of the higher symmetry of space group R-3m."]}}